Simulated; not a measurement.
{"formula": "Li2NbO2N", "space_group": "C2/c", "property": "electric field gradients and quadrupole couplings", "method": {"name": "r²SCAN", "program": "dft", "known_error": "In our tests on 74 crystals, 83 quadrupole couplings of various elements lay typically 10% from the measured ones, and within 25% four times in five, though small ones can be far off."}, "notes": ["The gradients are for atoms at rest. Vzz is the tensor's principal value of largest size. A coupling is the size of eQVzz/h, for the isotope's tabulated quadrupole moment Q (Stone, IAEA, INDC(NDS)-0833, 2021). A site's number counts its element's sites in the structure's order.", "The remaining notes are on the crystal's structure and ground state.", "The gap in r²SCAN is typically 20 to 30% too narrow, by our tests."], "caution": "Some of these results are doubtful; see the notes after them.", "structure": {"cell": {"a": 5.324, "b": 8.984, "c": 5.193, "beta": 111.5}, "sites": [["Li", "4e", 0, 0.2439, 0.25], ["Li", "4e", 0, 0.9289, 0.25], ["Nb", "4e", 0, 0.608, 0.25], ["O", "8f", 0.2224, 0.4258, 0.519], ["N", "4c", 0.25, 0.25, 0]], "relaxed_in": "r²SCAN", "starting_structure": "a calculated one, made by putting other elements into a structure from the Materials Project or the Crystallography Open Database and relaxing it with the learned potential PET-OMat"}, "values": {"sites": {"Li1": {"Vzz_1e21_V_per_m2": -0.038, "asymmetry": 0.85, "isotope": "7Li", "quadrupole_coupling_size_MHz": 0.037, "highest_NQR_line_MHz": 0.021}, "Li2": {"Vzz_1e21_V_per_m2": 0.17, "asymmetry": 0.01, "isotope": "7Li", "quadrupole_coupling_size_MHz": 0.164, "highest_NQR_line_MHz": 0.082}, "Nb": {"Vzz_1e21_V_per_m2": -3.64, "asymmetry": 0.87, "Vzz_axis": "towards a neighbouring O", "isotope": "93Nb", "quadrupole_coupling_size_MHz": 28.2, "highest_NQR_line_MHz": 4.4}, "O": {"Vzz_1e21_V_per_m2": -0.97, "asymmetry": 0.39, "isotope": "17O", "quadrupole_coupling_size_MHz": 0.6, "highest_NQR_line_MHz": 0.175}, "N": {"Vzz_1e21_V_per_m2": -2.66, "asymmetry": 0.27, "isotope": "14N", "quadrupole_coupling_size_MHz": 1.32, "highest_NQR_line_MHz": 1.07}}}, "ground_state": {"method": "r²SCAN", "program": "dft", "energy_above_hull_meV_per_atom": 18, "magnetic_order": "none"}, "notes_on_the_results": {"notes": ["By Löwdin's projections, Nb's d orbitals hold 3.29 electrons, and dxy + dx²−y² − (dxz + dyz)/2 − dz² is +0.11, with z along the axis of Vzz. These counts move charge from anions to cations, so they compare only between sites with like neighbours, and to about 0.03 electron. A positive imbalance makes Vzz more positive, but uneven p orbitals, which aren't counted, often outweigh it.", "Where the asymmetry is near 1, Vzz's sign and axis say little."]}, "run_times": {"this_property": ["r²SCAN single point with electric field gradients (12 atoms, 7×7×7 k-mesh): 21 s on 4 vCPUs (Intel Xeon).", "r²SCAN single point (12 atoms, 7×7×7 k-mesh): 31 s on 4 vCPUs (Intel Xeon).", "Together these used 3.5 vCPU-minutes."]}}